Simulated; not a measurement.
{"formula": "Ti6CuBi2", "space_group": "P-62m", "property": "magnetocrystalline anisotropy and orbital moments", "method": {"name": "r²SCAN with spin–orbit coupling, in the projected form, by second variation, summed by tetrahedra, without the spins' canting", "program": "dft", "known_error": "On 20 ferromagnetic metals in our tests, given their measured structures and orders, it had the measured easy direction for 16 and the anisotropy constant within a factor of two for 10, but another order can reverse its sign. r²SCAN has no unique form for spins that can tilt. On 60 random magnets with small cells, in the DFT code but with smearing, older PAW data and coarser k-meshes, the spin–orbit part in its multicollinear form, which we trust less, differed from the projected form's by a median of 21%, and had the other sign for 6."}, "notes": ["With so heavy an element, second variation can be a third off a self-consistent result.", "The anisotropy is for 0 K, and includes the dipolar energy. We haven't tested the orbital moments against measurements.", "The remaining notes are on the crystal's structure and ground state.", "r²SCAN can give a metal moments that are too large, or that the real one lacks, and can choose the wrong order."], "caution": "The crystal's structure or ground state is in some doubt; see the notes after the results.", "values": {"anisotropy_constant_MJ_per_m3": 0.29, "anisotropy_energy_meV_per_magnetic_atom": 0.1, "easy_axis": "[210]", "hard_axis": "c", "direction_is_clear_of_the_k_point_error": true, "orbital_moments_μB": {"spins along [210]": {"Ti1": -0.015, "Cu": 0.004}, "spins along b": {"Ti1": -0.015, "Cu": 0.004}}}, "structure": {"cell": {"a": 7.303, "c": 3.633}, "sites": [["Ti", "3f", 0.3813, 0, 0], ["Ti", "3g", 0.769, 0, 0.5], ["Cu", "1a", 0, 0, 0], ["Bi", "2d", "1/3", "2/3", 0.5]], "relaxed_in": "r²SCAN", "starting_structure": "a calculated one from the Alexandria database"}, "ground_state": {"method": "r²SCAN", "program": "dft", "energy_above_hull_meV_per_atom": 39, "magnetic_order": "antiferromagnetic", "kind_of_order_is_decided_in_this_method": false}, "notes_on_the_results": {"notes": ["In the calculated order, spins are opposed in all of the Ti1–Ti1 pairs at 3.63 Å and in 2/3 at 3.95 Å. An element's sites are numbered as they come in the structure. The real crystal's pattern can be another.", "Spin–orbit coupling is added to the collinear state by second variation. In r²SCAN the spin moments within atomic spheres are Ti1 ±0.69 and ±0.45; Cu ±0.04 μB.", "The easiest direction is [210]. Spins along b cost 0.100 meV per magnetic atom more, and along c, the hardest, 0.104. The barrier between the first two is K = 0.286 MJ/m³, to within about 0.019 from the k-points and how they are summed. The order has less symmetry than the crystal, and this is for the domain whose spins are reversed by the shortest step along [110] and kept by that along b.", "In meV per magnetic atom, the energy along b less that along [210] is made of +0.086 from spin–orbit coupling in second variation with smearing, +0.013 from removing the smearing and +0.000 from the dipolar fields between the atoms (without a sample's shape). Half the change in each element's spin–orbit energy is Ti −0.003, Cu −0.005, Bi +0.091. That splits what two elements cause together equally between them, and would add up to the first part if second order were exact.", "Orbital moments are means over a site's atoms, projected on orthogonalised (Löwdin) atomic orbitals, in second variation, and positive where parallel to the atom's spin.", "The dipolar part is summed over the spin density of the run without spin–orbit coupling. It leaves out each atom's field on itself, taking an atom to be all the points that lie nearest to it.", "In its projected form, r²SCAN sees the spin density only along the direction that is being tested, so a tilt of the spins away from that direction has no exchange field. Symmetry lets the spins cant when they lie along some of these directions. The projected form leaves out the energy of that canting, which can exceed the whole anisotropy, and reverse its sign.", "The finest k-mesh has 1,000 points. The directions' energies are summed on it by tetrahedra, which have no smearing but converge more slowly with the k-mesh. The density, the spin and orbital moments and the elements' shares have a Gaussian smearing of 0.1 eV. The PAW data and the cutoff, of 495 eV, are the defaults of the DFT code.", "The remaining notes are on the crystal's structure and ground state.", "In its magnetic order, a distortion strains the crystal by up to 0.3% and shifts atoms by up to 0.01 Å, which is averaged out in the structure that is given."]}, "run_times": {"this_property": ["r²SCAN single point (18 atoms, 5×5×5 k-mesh, spin-polarised): 1.8 min on 8 vCPUs (Intel Xeon).", "NumPy and SciPy, dipolar sum over the spin density: 13 s on 8 vCPUs (Intel Xeon).", "r²SCAN single point with force-theorem magnetic anisotropy, continued from the converged state (18 atoms, 5×5×5 k-mesh, 10×10×10 k-mesh for the non-self-consistent bands, spin-polarised): 16 min on 8 vCPUs (Intel Xeon).", "Together these used 2.4 vCPU-hours."]}}